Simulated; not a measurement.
{"formula": "KAsP2O8", "space_group": "R-3", "property": "electric field gradients and quadrupole couplings", "method": {"name": "r²SCAN", "program": "dft", "known_error": "In our tests on 74 crystals, 83 quadrupole couplings of various elements lay typically 10% from the measured ones, and within 25% four times in five, though small ones can be far off."}, "notes": ["The gradients are for atoms at rest. Vzz is the tensor's principal value of largest size. A coupling is the size of eQVzz/h, for the isotope's tabulated quadrupole moment Q (Stone, IAEA, INDC(NDS)-0833, 2021). A site's number counts its element's sites in the structure's order.", "The remaining notes are on the crystal's structure and ground state.", "The gap in r²SCAN is typically 20 to 30% too narrow, by our tests."], "values": {"sites": {"K": {"Vzz_1e21_V_per_m2": 2.57, "asymmetry": 0.0, "isotope": "39K", "quadrupole_coupling_size_MHz": 3.74, "highest_NQR_line_MHz": 1.87}, "As": {"Vzz_1e21_V_per_m2": 0.29, "asymmetry": 0.0, "Vzz_axis": "along c", "isotope": "75As", "quadrupole_coupling_size_MHz": 2.18, "highest_NQR_line_MHz": 1.09}, "P": {"Vzz_1e21_V_per_m2": -5.79, "asymmetry": 0.0}, "O1": {"Vzz_1e21_V_per_m2": 7.33, "asymmetry": 0.0, "isotope": "17O", "quadrupole_coupling_size_MHz": 4.54, "highest_NQR_line_MHz": 1.36}, "O2": {"Vzz_1e21_V_per_m2": 14.6, "asymmetry": 0.49, "isotope": "17O", "quadrupole_coupling_size_MHz": 9.03, "highest_NQR_line_MHz": 2.6}}}, "structure": {"cell": {"a": 4.615, "c": 25.45}, "sites": [["K", "3a", 0, 0, 0], ["As", "3b", 0, 0, 0.5], ["P", "6c", 0, 0, 0.2312], ["O", "6c", 0, 0, 0.2893], ["O", "18f", 0.0008, 0.3714, 0.8756]], "relaxed_in": "r²SCAN", "starting_structure": "a calculated one from the Alexandria database"}, "ground_state": {"method": "r²SCAN", "program": "dft", "energy_above_hull_meV_per_atom": 0, "magnetic_order": "none"}, "notes_on_the_results": {"notes": ["By Löwdin's projections, As's p orbital along the axis of Vzz holds 0.63 electrons, and the two across it 0.64 each on average. These counts move charge from anions to cations, so they compare only between sites with like neighbours, and to about 0.03 electron. In our tests an imbalance of under 0.2 electron followed the gradient poorly."]}, "run_times": {"this_property": ["r²SCAN single point with electric field gradients (12 atoms, 256 k-points): 19 s on 4 vCPUs (Intel Xeon).", "r²SCAN single point (12 atoms, 256 k-points): 20 s on 4 vCPUs (Intel Xeon).", "Together these used 2.6 vCPU-minutes."]}}